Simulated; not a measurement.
{"formula": "Sr5Mo2N7", "space_group": "P-1", "property": "electric field gradients and quadrupole couplings", "method": {"name": "r²SCAN", "program": "dft", "known_error": "In our tests on 74 crystals, 83 quadrupole couplings of various elements lay typically 10% from the measured ones, and within 25% four times in five, though small ones can be far off."}, "notes": ["The gradients are for atoms at rest. Vzz is the tensor's principal value of largest size. A coupling is the size of eQVzz/h, for the isotope's tabulated quadrupole moment Q (Stone, IAEA, INDC(NDS)-0833, 2021). A site's number counts its element's sites in the structure's order.", "The remaining notes are on the crystal's structure and ground state.", "The gap in r²SCAN is typically 20 to 30% too narrow, by our tests."], "caution": "Some of these results are doubtful; see the notes after them.", "structure": {"cell": {"a": 6.453, "b": 9.26, "c": 9.316, "alpha": 64.71, "beta": 83.38, "gamma": 89.38}, "sites": [["Sr", "2i", 0.0959, 0.2087, 0.4241], ["Sr", "2i", 0.2057, 0.4158, 0.6483], ["Sr", "2i", 0.237, 0.0115, 0.0595], ["Sr", "2i", 0.3473, 0.5904, 0.1746], ["Sr", "2i", 0.3972, 0.845, 0.7383], ["Mo", "2i", 0.0783, 0.3563, 0.0252], ["Mo", "2i", 0.3802, 0.785, 0.4134], ["N", "2i", 0.0318, 0.5518, 0.8234], ["N", "2i", 0.0892, 0.8082, 0.9645], ["N", "2i", 0.15, 0.6729, 0.3989], ["N", "2i", 0.2694, 0.9491, 0.4584], ["N", "2i", 0.3476, 0.2991, 0.0514], ["N", "2i", 0.451, 0.1359, 0.783], ["N", "2i", 0.4672, 0.3465, 0.4223]], "relaxed_in": "r²SCAN", "starting_structure": "a measured one from the Crystallography Open Database"}, "values": {"sites": {"Sr1": {"Vzz_1e21_V_per_m2": 9.47, "asymmetry": 0.71, "isotope": "87Sr", "quadrupole_coupling_size_MHz": 69.8, "highest_NQR_line_MHz": 11.2}, "Sr2": {"Vzz_1e21_V_per_m2": 2.83, "asymmetry": 0.98, "isotope": "87Sr", "quadrupole_coupling_size_MHz": 20.9, "highest_NQR_line_MHz": 3.2}, "Sr3": {"Vzz_1e21_V_per_m2": 3.95, "asymmetry": 0.62, "isotope": "87Sr", "quadrupole_coupling_size_MHz": 29.1, "highest_NQR_line_MHz": 4.7}, "Sr4": {"Vzz_1e21_V_per_m2": -6.05, "asymmetry": 0.88, "isotope": "87Sr", "quadrupole_coupling_size_MHz": 44.6, "highest_NQR_line_MHz": 6.95}, "Sr5": {"Vzz_1e21_V_per_m2": -7.03, "asymmetry": 0.66, "isotope": "87Sr", "quadrupole_coupling_size_MHz": 51.9, "highest_NQR_line_MHz": 8.33}, "Mo1": {"Vzz_1e21_V_per_m2": -11.2, "asymmetry": 0.6, "isotope": "95Mo", "quadrupole_coupling_size_MHz": 5.94, "highest_NQR_line_MHz": 1.68}, "Mo2": {"Vzz_1e21_V_per_m2": 2.84, "asymmetry": 0.51, "isotope": "95Mo", "quadrupole_coupling_size_MHz": 1.51, "highest_NQR_line_MHz": 0.434}, "N1": {"Vzz_1e21_V_per_m2": -2.21, "asymmetry": 0.65, "Vzz_axis": "at 40° to its shortest bond (to Mo)", "isotope": "14N", "quadrupole_coupling_size_MHz": 1.09, "highest_NQR_line_MHz": 0.996}, "N2": {"Vzz_1e21_V_per_m2": 3.55, "asymmetry": 0.59, "Vzz_axis": "at 89° to its shortest bond (to Mo)", "isotope": "14N", "quadrupole_coupling_size_MHz": 1.76, "highest_NQR_line_MHz": 1.57}, "N3": {"Vzz_1e21_V_per_m2": -1.18, "asymmetry": 0.56, "Vzz_axis": "towards a neighbouring Mo", "isotope": "14N", "quadrupole_coupling_size_MHz": 0.583, "highest_NQR_line_MHz": 0.519}, "N4": {"Vzz_1e21_V_per_m2": -1.4, "asymmetry": 0.62, "Vzz_axis": "at 14° to its shortest bond (to Mo)", "isotope": "14N", "quadrupole_coupling_size_MHz": 0.693, "highest_NQR_line_MHz": 0.626}, "N5": {"Vzz_1e21_V_per_m2": 3.3, "asymmetry": 0.95, "Vzz_axis": "at 88° to its shortest bond (to Mo)", "isotope": "14N", "quadrupole_coupling_size_MHz": 1.63, "highest_NQR_line_MHz": 1.61}, "N6": {"Vzz_1e21_V_per_m2": -2.04, "asymmetry": 0.72, "Vzz_axis": "towards a neighbouring Mo", "isotope": "14N", "quadrupole_coupling_size_MHz": 1.01, "highest_NQR_line_MHz": 0.938}, "N7": {"Vzz_1e21_V_per_m2": -1.31, "asymmetry": 0.46, "Vzz_axis": "towards a neighbouring Mo", "isotope": "14N", "quadrupole_coupling_size_MHz": 0.649, "highest_NQR_line_MHz": 0.562}}}, "ground_state": {"method": "r²SCAN", "program": "dft", "energy_above_hull_meV_per_atom": 0, "magnetic_order": "none"}, "notes_on_the_results": {"notes": ["By Löwdin's projections, N1's p orbital along the axis of Vzz holds 1.41 electrons, and the two across it 1.35 each on average; N2's p orbital along the axis of Vzz holds 1.30 electrons, and the two across it 1.41 each on average; N5's p orbital along the axis of Vzz holds 1.30 electrons, and the two across it 1.40 each on average. These counts move charge from anions to cations, so they compare only between sites with like neighbours, and to about 0.03 electron. In our tests an imbalance of under 0.2 electron followed the gradient poorly.", "Where the asymmetry is near 1, Vzz's sign and axis say little."]}, "run_times": {"this_property": ["r²SCAN single point with electric field gradients (28 atoms, 80 k-points): 15 s on 16 vCPUs (AMD EPYC).", "r²SCAN single point (28 atoms, 80 k-points): 24 s on 16 vCPUs (AMD EPYC).", "Together these used 10 vCPU-minutes."]}}